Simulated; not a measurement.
{"formula": "C7H17NO2Si", "space_group": "P2_1", "property": "effective masses", "method": {"name": "r²SCAN+rVV10 without spin–orbit coupling or phonons, as the bare bands' conductivity masses, averaged over each edge's carriers at 300 K", "program": "The DFT code and BoltzTraP2 26.3.1"}, "notes": ["A carrier's mass is the harmonic mean over directions.", "The distance to the next band is the least at one k-point, among the states within 0.1 eV of the edge.", "A density-of-states mass gives the effective density of states at 300 K, and can lie under the conductivity mass where a band isn't parabolic.", "Values are capped at 50 mₑ. A heavier mass is only rough, and the interpolation's noise can make it far too light.", "Coordinates of k are in the reciprocal axes of the conventional cell.", "The remaining notes are on the crystal's structure and ground state.", "In a crystal of molecules, the gap in r²SCAN+rVV10 was typically 35 to 45% narrower than by G₀W₀ in our tests."], "caution": "Some of these results are doubtful; see the notes after them.", "structure": {"cell": {"a": 6.541, "b": 5.828, "c": 12.728, "beta": 101.8}, "sites": [["N", "2a", 0.2165, 0.0026, 0.462], ["H", "2a", -0.0112, 0.4041, 0.1842], ["H", "2a", 0.0554, 0.1265, 0.9121], ["H", "2a", 0.0806, 0.3775, 0.0631], ["H", "2a", 0.1008, 0.5464, 0.7061], ["H", "2a", 0.13, 0.2515, 0.7405], ["H", "2a", 0.1455, 0.9672, 0.5255], ["H", "2a", 0.1775, 0.3503, 0.616], ["H", "2a", 0.1702, 0.1686, 0.4348], ["H", "2a", 0.2329, 0.0201, 0.2446], ["H", "2a", 0.3164, 0.9155, 0.0447], ["H", "2a", 0.377, 1.0015, 0.4882], ["H", "2a", 0.3412, 0.978, 0.7198], ["H", "2a", 0.4472, 0.8994, 0.3325], ["H", "2a", 0.4282, 0.3686, 0.8802], ["H", "2a", 0.4543, 0.6657, 0.023], ["H", "2a", 0.4584, 0.3279, 0.3241], ["H", "2a", 0.4871, 0.7701, 0.8033], ["Si", "2a", 0.3132, 0.6319, 0.1897], ["C", "2a", 0.0577, 0.4978, 0.1257], ["C", "2a", 0.079, 0.3713, 0.675], ["C", "2a", 0.1502, 0.8299, 0.3734], ["C", "2a", 0.1936, 0.5904, 0.4254], ["C", "2a", 0.2866, 0.8643, 0.2902], ["C", "2a", 0.4244, 0.7843, 0.0845], ["C", "2a", 0.498, 0.907, 0.7458], ["O", "2a", 0.0632, 0.4328, 0.3918], ["O", "2a", 0.3558, 0.5689, 0.4957]], "relaxed_in": "r²SCAN+rVV10", "starting_structure": "a measured one from the Crystallography Open Database"}, "values": {"electron_mass_mₑ": 4.5, "electron_masses_by_direction_mₑ": {"along b": 2.9, "at 4° from a": 4.2, "at 4° from the normal to the ab plane": 12}, "electron_density_of_states_mass_mₑ": 4.0, "effective_density_of_conduction_states_at_300_K_per_cm3": 2e+20, "conduction_bottom_at": "zone-boundary point k = (0, 0, 0.5)", "distance_to_the_next_conduction_band_eV": 0.01, "hole_mass_mₑ": 19, "hole_masses_by_direction_mₑ": {"along b": 9.4, "along a": 20, "normal to the ab plane": "over 50"}, "hole_density_of_states_mass_mₑ": 12, "effective_density_of_valence_states_at_300_K_per_cm3": 1e+21, "valence_top_at": "zone-boundary point k = (0, 0, 0.5)", "distance_to_the_next_valence_band_eV": 0.0}, "ground_state": {"method": "r²SCAN+rVV10", "program": "dft", "energy_above_hull_meV_per_atom": 185, "magnetic_order": "none"}, "notes_on_the_results": {"notes": ["Holes, whose edge lies at the zone-boundary point k = (0, 0, 0.5): 9.40 mₑ along b, 20.2 along a and 21000 normal to the ab plane, with a harmonic mean of 19.3. Their density-of-states mass, with all bands and valleys, is 11.8 mₑ. At the edge's own wavevector, the next band lies 0.43 eV lower. Among the states within 0.1 eV of the edge, that vertical distance falls to zero.", "HSE06 puts the conduction bottom at Γ, so the electrons' masses may differ from these.", "HSE06 puts the valence top at zone-boundary point k = (0.5, 0.5, −0.5), so the holes' masses may differ from these."], "on_the_method": {"known_error": "We have no test on crystals of molecules or on bands as narrow as its electrons' and holes', whose masses depend strongly on the functional, and whose real carriers often hop as small polarons."}}, "run_times": {"this_property": ["r²SCAN+rVV10 single point with band energies, 5 runs (56 atoms, 24 k-points): from 15 s (bands at 40 k-points) to 75 s (bands at 320 k-points) on 16 vCPUs (AMD EPYC), summing to 4.0 min.", "BoltzTraP2, band interpolation and Boltzmann transport (56 atoms, 7 bands, 315 irreducible k-points): 5 s on 4 vCPUs (AMD EPYC).", "Together these used 64 vCPU-minutes."]}}